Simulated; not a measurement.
{"formula": "TiCoP", "space_group": "Pnma", "property": "Raman spectrum", "method": {"name": "harmonic modes at Γ, from force constants by perturbation theory in r²SCAN", "program": "The DFT code, with our own scripts for the modes and their symmetries", "known_error": "In our tests on 8 metals, half of 23 measured Raman lines were met within 2.1%, but three were 13 to 15% off."}, "notes": ["Only a few kinds of bond are examined in naming a mode's motion, so it may also stretch others.", "The lines' areas aren't calculated.", "The k-points can move a metal's low modes far: in our tests a denser mesh raised one by half in one metal, and made a large imaginary one real in another."], "caution": "Some of these results are doubtful; see the notes after them.", "structure": {"cell": {"a": 6, "b": 3.533, "c": 6.788}, "sites": [["Ti", "4c", 0.0234, 0.25, 0.179], ["Co", "4c", 0.1388, 0.25, 0.5626], ["P", "4c", 0.2678, 0.25, 0.8794]], "relaxed_in": "r²SCAN", "starting_structure": "a calculated one from the Materials Project"}, "values": {"lines_allowed_by_symmetry": 18, "strongest_line_cm-1": null, "strongest_line_percent_of_area": null, "strongest_line_efficiency_1e-9_per_cm_per_sr": null, "total_efficiency_1e-9_per_cm_per_sr": null, "lines": [{"frequency_cm-1": 196, "symmetry": "B1g", "kinetic_energy_and_motion": "Ti 67%, P 25%"}, {"frequency_cm-1": 202, "symmetry": "Ag", "kinetic_energy_and_motion": "Co 56%, P 26%, Ti 18%"}, {"frequency_cm-1": 224, "symmetry": "B3g", "kinetic_energy_and_motion": "Co 79%"}, {"frequency_cm-1": 225, "symmetry": "B2g", "kinetic_energy_and_motion": "Co 72%, Ti 24%"}, {"frequency_cm-1": 226, "symmetry": "Ag", "kinetic_energy_and_motion": "Ti 56%, Co 22%, P 21%"}, {"frequency_cm-1": 236, "symmetry": "B1g", "kinetic_energy_and_motion": "Co 81%, Ti 16%"}, {"frequency_cm-1": 253, "symmetry": "Ag", "kinetic_energy_and_motion": "Ti 47%, Co 44%"}, {"frequency_cm-1": 256, "symmetry": "B2g", "kinetic_energy_and_motion": "Ti 41%, Co 37%, P 23%"}, {"frequency_cm-1": 257, "symmetry": "B3g", "kinetic_energy_and_motion": "Ti 92%"}, {"frequency_cm-1": 271, "symmetry": "B2g", "kinetic_energy_and_motion": "Co 85%"}, {"frequency_cm-1": 273, "symmetry": "Ag", "kinetic_energy_and_motion": "Co 64%, Ti 36%"}, {"frequency_cm-1": 302, "symmetry": "B2g", "kinetic_energy_and_motion": "Ti 98%"}, {"frequency_cm-1": 391, "symmetry": "Ag", "kinetic_energy_and_motion": "P 73%, Ti 15%; stretches Co–P"}, {"frequency_cm-1": 394, "symmetry": "B2g", "kinetic_energy_and_motion": "P 92%"}, {"frequency_cm-1": 409, "symmetry": "B3g", "kinetic_energy_and_motion": "P 82%, Co 17%; stretches Co–P"}, {"frequency_cm-1": 416, "symmetry": "Ag", "kinetic_energy_and_motion": "P 70%, Ti 27%"}, {"frequency_cm-1": 425, "symmetry": "B2g", "kinetic_energy_and_motion": "P 78%, Ti 20%; stretches Co–P"}, {"frequency_cm-1": 436, "symmetry": "B1g", "kinetic_energy_and_motion": "P 73%, Ti 16%; stretches Co–P"}], "optical_modes_by_where_symmetry_allows_them": {"Raman": "6Ag + 3B1g + 6B2g + 3B3g", "infrared": "5B1u + 2B2u + 5B3u", "neither Raman nor infrared": "3Au"}}, "ground_state": {"method": "r²SCAN", "program": "dft", "energy_above_hull_meV_per_atom": 0, "magnetic_order": "none"}, "notes_on_the_results": {"notes": ["In r²SCAN the crystal has no gap, so any laser would be in resonance.", "A separate calculation of its harmonic spectrum, by frozen waves, found no imaginary mode at its own wavevectors."]}, "run_times": {"this_property": ["r²SCAN DFPT Γ-point phonons with their ground state (12 atoms, 600 k-points): 24 min on 16 vCPUs (AMD EPYC)."]}}